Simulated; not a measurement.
{"formula": "Sc2Se2S", "space_group": "C2/m", "property": "point defect", "of": {"defect": "Br on Se's site"}, "method": {"name": "HSE06 supercell at one k-point, with the atoms held where r²SCAN left them after a search in PBEsol, and corrected for its size", "program": "VASP 6.6.1, with our DFT code for the band gap and the permittivities, and pydefect 0.10.1 for the correction"}, "notes": ["Charges from +1 to −1 were calculated, in a supercell of 50 atoms whose images lie 10.5 Å apart. There, at one mean-value k-point, away from Γ, VASP relaxed ten defect structures with PBEsol, and then, with r²SCAN, the best at each charge that the defect held. A relaxation stops, often at its first step in the second functional, once it is predicted to gain under 4 meV more in the first or 8 meV in the second, and that gain is counted. One that runs out of steps may have up to 50 meV left. The size correction (after Kumagai and Oba) uses a static permittivity of 21 to 25 by axis.", "Only the nearest neighbours are listed, so longer bonds may be left out.", "A shallow level's depth isn't the hybrid's own, since the model takes its mass and permittivity from the study in r²SCAN."], "caution": "Some of these results are doubtful; see the notes after them.", "values": {"host_band_gap_eV": 1.53, "stable_charges": [1, 0], "transition_levels": [{"charges": "+1/0", "above_valence_band_eV": 1.52, "below_conduction_band_eV": 0.01, "kind": "shallow donor"}]}, "structure": {"cell": {"a": 6.524, "b": 11.458, "c": 6.487, "beta": 107.19}, "sites": [["Sc", "2a", 0, 0, 0], ["Sc", "2d", 0, 0.5, 0.5], ["Sc", "4g", 0, 0.3376, 0], ["Se", "8j", 0.2422, 0.164, 0.252], ["S", "4i", 0.2746, 0, 0.7685]], "relaxed_in": "r²SCAN", "starting_structure": "a calculated one, made by putting other elements into a structure from the Materials Project or the Crystallography Open Database and relaxing it with the learned potential PET-OMat"}, "ground_state": {"method": "r²SCAN", "program": "our DFT code", "energy_above_hull_meV_per_atom": 8, "magnetic_order": "none"}, "notes_on_the_results": {"notes": ["VASP then ran HSE06 on two of the defect's structures and on the perfect cell, with the atoms held. Those are the states that were stable in r²SCAN or might become so, and the hybrid hasn't tested any other charge. The valence-band top is the perfect cell's highest level, moved by r²SCAN's step from its k-point to the true top, and the gap of 1.5 eV is HSE06's by our DFT code.", "As the Fermi level rises through the gap, the defect's charge goes from +1 to 0. (+1/0) is shallow: no deeper state of its electron was found, and a hydrogen-like model with a calculated band mass of 0.46 free-electron masses binds it by roughly 0.012 eV. No negative state was found to be stable in the gap.", "Counting from the valence-band top, the study from r²SCAN's energies, in the same gap, has (+1/0) shallow, about 0.012 eV from the conduction-band bottom by a hydrogen-like model.", "At a charge of +1, it has 4 Sc at 2.79 to 2.92 Å, where Se had 4 Sc at 2.67 to 2.76 Å.", "In HSE06 some of the charge is in a band at a charge of 0, so that state is left out.", "At a charge of −1 the extra electrons spread widely from each of the search's usual starting structures that settled in PBEsol, whose conduction band lies too low. So four distorted starting structures were relaxed again at a k-point where that band lies 0.39 eV higher. None gave a settled structure with those electrons localised in the gap. A DX centre isn't ruled out.", "These further numbers aren't settled. A state at a charge of 0 isn't counted, since some of the charge is in a band. If it is counted, then by HSE06's own states, at +1 and 0, (+1/0) lies 0.19 eV inside the conduction band. The energy of so spread an electron depends on the cell. At its one k-point, the perfect crystal's lowest empty level lies 0.39 eV above the conduction-band bottom, and the electron gains up to 0.11 eV by exchange with itself.", "The remaining notes are on the crystal's structure and ground state.", "At its size, the gap in r²SCAN is typically 20 to 40% too narrow, by our tests, and can be under half the real one."], "on_the_method": {"known_error": "Twenty donors' levels were 0.13 eV from measured ones on average, but the eight deeper than 0.1 eV were 0.3 off and the worst 1.2."}}, "run_times": {"this_property": ["Our DFT code, r²SCAN single point (10 atoms, 36 k-points): 5 s on 4 vCPUs (AMD EPYC 9R45).", "Our DFT code, HSE06 single point with band energies (10 atoms, 80 k-points, bands at 2 k-points): 2.6 min on 16 vCPUs (Intel Xeon).", "Our DFT code, r²SCAN single point with band energies (10 atoms, 100 k-points, bands at 4 k-points): 13 s on 4 vCPUs (Intel Xeon 6975P-C).", "Our DFT code, r²SCAN DFPT Γ-point phonons, permittivity and Born charges with their ground state (10 atoms, 80 k-points, further k-points of its own for the field's response): 3.5 min on 4 vCPUs (Intel Xeon Gold 6455B).", "pydefect, finite-size charge corrections, 10 runs: 3 to 4 s each on 4 vCPUs, summing to 34 s.", "Its runs, timed or not, include those on the perfect crystal, and the semilocal search for the defect's structures."]}}